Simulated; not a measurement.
{"material": "amorphous SiO₂/largely crystalline HfO₂ with an oxide layer of 50% Ga and 50% Sc, at 3.6×10¹⁴ cations/cm²", "family": "thinner and thicker dipole layers between amorphous silica and largely crystalline hafnia", "design": {"dopant": "Sc", "codopant": "Ga", "share": 50, "cations": 4}, "added_cations_1e14_per_cm2": {"Ga": 1.81, "Sc": 1.81}, "method": "Learned potentials made this structure. NEP89 quenched the two films, and PET-MAD relaxed them, and then, with every mass set to 25 u, melted the middle of the stack at 5000 K, held it at 3200 K for 4.5 ps, cooled it to 1400 K in 9 ps and then to 100 K, and relaxed it. r²SCAN at 500 eV (PAW, Γ point, dipole correction) then relaxed it for up to 12 steps, towards 0.12 eV/Å. Atoms tagged 0 stayed where the potentials put them, and those tagged 2 moved as one body. The undoped stacks' and crystalline oxides' values were calculated beforehand in the DFT code, with the same PAW files. A threshold shift is the vacuum step of a blank, which is the same stack with a layer of HfO₂, less this stack's. The blank's layer has as many cations as this one. What HSE06 adds to the blank is taken from a blank with eight. No cell was tested for whether bonds still join the silica to the hafnia.", "check_against_measurements": "At this dose the method failed its check. With La, Al and Y, mean shifts from the blank were 0.165 V off, where predicting no shift gives 0.166, though the three came out in the measured order. From the stack with no layer, which wasn't the check's zero, they were 0.05 V off. The measured values were interpolated or scaled from other doses, and the other elements and quantities are unchecked at this one. No measured shift was compared for Ga. Measured with Sc alone, in other stacks: −0.05 V for a whole film of its oxide, with fixed charge taken out (Adachi et al., ECS Transactions 11(4), 157, 2007).", "limits": "There is no silicon channel, gate metal or fixed charge, and the layer was put at the interface by hand. The potentials have no explicit long-range electrostatics. PET-MAD's energies favour large dipoles more than r²SCAN's do, so it probably exaggerates differences between layers. The slab's free faces can set its gap. The melt's height is fixed by an assumed volume for each oxide, which the added thickness mostly repeats.", "note": "This is one small glass. Its step scatters from glass to glass by 0.6 to 1.2 V, depending on the layer, so only the mean of many is a prediction. A state's shares are as the DFT code divides it among the atoms, and another division would give other shares.", "zero_of_the_shifts": "The blank only adds HfO₂ to HfO₂, which should shift nothing, yet its vacuum step lies 0.21 ± 0.05 V from that of the stack with no layer, for an unknown cause. So the zero of these shifts is unsure by about that much, and those from the blank were mostly more negative than the measured ones. This layer's mean shift is negative from the blank and positive from the stack with no layer, so the calculation doesn't show which way it moves a threshold.", "threshold_shift_of_all_cells_V": {"mean": -0.055, "standard_error": 0.077, "cells": 127, "mean_from_the_stack_with_no_layer": 0.153}, "r2SCAN": {"vacuum_step_hafnia_less_silica_eV": -1.315, "slab_gap_eV": 4.336, "highest_filled_state_shares": {"O": 0.96, "Si": 0.0, "Hf": 0.04, "Sc": 0.0, "Ga": 0.0}, "lowest_empty_state_shares": {"O": 0.38, "Si": 0.0, "Hf": 0.6, "Sc": 0.01, "Ga": 0.0}, "threshold_shift_V": -0.297, "largest_force_left_eV_per_angstrom": 0.08, "dopants": {"Ga": {"effective_coordination_number": 3.92, "oxygen_bond_angstrom": 1.853, "share_of_its_oxygens_on_Si": 0.62, "share_of_its_oxygens_on_Hf": 0.62}, "Sc": {"effective_coordination_number": 4.84, "oxygen_bond_angstrom": 2.107, "share_of_its_oxygens_on_Si": 0.5, "share_of_its_oxygens_on_Hf": 0.75}}, "Si_O_Si_bridges": 41, "oxygens_on_one_Si": 14, "O_O_bonds": 0}, "structure_from_the_learned_potentials": {"cell_angstrom": [10.5, 10.5, 28.0], "elements": "O O O O O O Si O O O O Si O Si O O O O O O Si Si O O O Si O O Si Si O O Si O O O Si Si O O O Si O Si O Si O O O O O Si Si Si O O Si Si O Si O Si O Si O O O Si O O O Si O Hf Hf O O Hf O Hf Hf O O Hf O O Hf O O O O O Hf Hf Hf O O O O O O Hf O Hf O O O Hf O Hf O Hf Hf Hf O O Hf O O O O O O Hf O O O O O O O O Hf O O O Hf Hf O O Hf Hf O O O O O Sc Sc O Ga O O Ga", "tags": "0111001010010010101010111001010000101100101101000110011100100100110111011222112211222222211111112221222212221112211111212111122211211221212221111111111111", "positions_angstrom": [[5.513, 0.102, 5.766], [9.954, 1.076, 10.402], [8.451, 7.667, 12.823], [6.084, 6.769, 10.59], [1.048, 9.253, 6.529], [4.401, 6.578, 8.654], [4.341, 3.317, 9.858], [0.268, 1.223, 5.724], [4.792, 1.327, 15.03], [9.171, 1.807, 7.711], [7.974, 6.078, 5.596], [4.155, 2.447, 14.065], [6.774, 4.021, 6.575], [9.333, 6.546, 8.338], [6.705, 1.913, 12.32], [2.059, 8.61, 8.843], [7.602, 10.009, 12.477], [5.366, 3.629, 8.656], [9.595, 6.668, 9.932], [2.837, 3.448, 9.216], [5.113, 7.636, 9.612], [8.251, 4.642, 6.375], [4.766, 4.393, 10.986], [6.357, 8.455, 14.303], [2.916, 3.345, 14.644], [6.03, 10.327, 8.78], [4.247, 4.987, 6.612], [6.645, 0.282, 10.171], [10.263, 1.562, 8.863], [2.434, 8.756, 10.41], [8.074, 7.434, 7.783], [4.642, 2.486, 6.357], [9.298, 1.867, 6.091], [9.106, 3.44, 5.653], [0.08, 0.783, 13.079], [2.879, 0.58, 6.265], [6.499, 0.424, 11.782], [0.428, 6.453, 10.866], [4.71, 0.629, 8.239], [7.489, 8.835, 5.67], [3.389, 1.682, 12.858], [4.408, 0.924, 6.649], [1.315, 7.795, 11.137], [3.74, 0.758, 11.585], [7.22, 0.104, 7.726], [4.51, 1.1, 16.61], [5.75, 8.758, 8.543], [9.016, 5.047, 7.764], [2.831, 7.26, 6.709], [1.173, 2.903, 11.523], [2.525, 10.29, 11.027], [1.318, 0.357, 6.645], [1.547, 7.996, 7.435], [1.437, 3.69, 10.021], [10.335, 5.76, 12.206], [1.383, 5.291, 10.245], [7.268, 7.373, 6.35], [4.265, 6.544, 7.032], [4.995, 10.353, 12.051], [5.257, 3.793, 7.044], [1.049, 0.831, 8.182], [5.681, 5.572, 11.653], [5.643, 7.14, 6.39], [7.098, 10.354, 6.114], [4.288, 1.834, 10.498], [3.96, 8.247, 10.567], [0.276, 7.023, 7.718], [10.35, 1.792, 11.842], [3.15, 1.845, 17.039], [0.254, 3.117, 9.122], [8.124, 0.929, 5.452], [7.736, 8.858, 13.602], [1.956, 9.954, 18.814], [0.372, 1.889, 22.117], [0.373, 7.144, 22.115], [5.625, 3.042, 22.538], [0.709, 5.207, 16.671], [9.241, 3.139, 16.666], [9.127, 8.294, 22.54], [9.124, 9.729, 21.011], [0.246, 0.649, 18.305], [9.16, 9.841, 18.759], [2.118, 8.292, 22.541], [7.372, 7.145, 22.12], [7.372, 0.64, 20.53], [3.872, 0.64, 20.528], [2.123, 4.478, 21.018], [5.623, 8.293, 22.548], [9.123, 5.851, 22.488], [5.722, 4.95, 18.802], [5.549, 9.792, 18.996], [4.269, 9.946, 16.695], [3.873, 5.351, 14.401], [1.748, 6.85, 15.887], [7.178, 0.533, 18.346], [7.237, 9.761, 16.846], [7.376, 3.366, 20.724], [3.873, 5.891, 20.533], [0.376, 5.883, 20.536], [0.429, 3.078, 15.264], [0.374, 3.357, 20.726], [3.872, 7.142, 22.12], [5.62, 0.602, 22.485], [2.122, 9.727, 21.01], [4.77, 7.446, 17.871], [0.373, 8.607, 20.717], [2.126, 5.85, 22.49], [5.624, 4.482, 21.014], [1.82, 5.584, 14.177], [3.766, 9.083, 18.412], [4.768, 6.136, 12.844], [5.622, 9.73, 21.016], [9.127, 4.48, 21.017], [7.592, 5.754, 18.162], [2.178, 7.166, 17.933], [7.776, 4.42, 16.753], [2.023, 3.427, 16.612], [9.055, 4.776, 14.21], [2.121, 3.039, 22.546], [5.264, 3.66, 13.956], [3.873, 3.365, 20.729], [8.493, 2.046, 15.065], [7.387, 7.226, 16.753], [3.909, 5.695, 18.362], [0.588, 2.544, 17.763], [9.122, 0.599, 22.484], [3.874, 8.613, 20.731], [0.372, 0.633, 20.532], [3.54, 4.898, 16.546], [8.718, 1.79, 18.024], [7.372, 5.892, 20.536], [9.354, 7.176, 18.266], [9.022, 8.672, 16.852], [9.123, 3.041, 22.543], [5.621, 5.851, 22.488], [5.752, 1.598, 17.495], [7.373, 1.896, 22.113], [0.402, 5.963, 18.51], [7.372, 8.614, 20.729], [2.122, 0.597, 22.482], [3.872, 1.892, 22.114], [0.341, 4.163, 13.591], [9.282, 4.667, 18.846], [10.314, 0.089, 16.434], [0.187, 7.936, 15.904], [2.166, 4.636, 18.867], [7.109, 4.966, 12.238], [7.491, 3.167, 13.532], [5.794, 8.348, 16.124], [3.702, 7.168, 15.286], [9.652, 0.582, 14.704], [8.778, 9.442, 14.725], [9.396, 2.967, 12.454], [8.556, 5.943, 12.858]]}, "structure_after_r2SCAN": {"cell_angstrom": [10.5, 10.5, 28.0], "elements": "O O O O O O Si O O O O Si O Si O O O O O O Si Si O O O Si O O Si Si O O Si O O O Si Si O O O Si O Si O Si O O O O O Si Si Si O O Si Si O Si O Si O Si O O O Si O O O Si O Hf Hf O O Hf O Hf Hf O O Hf O O Hf O O O O O Hf Hf Hf O O O O O O Hf O Hf O O O Hf O Hf O Hf Hf Hf O O Hf O O O O O O Hf O O O O O O O O Hf O O O Hf Hf O O Hf Hf O O O O O Sc Sc O Ga O O Ga", "tags": "0111001010010010101010111001010000101100101101000110011100100100110111011222112211222222211111112221222212221112211111212111122211211221212221111111111111", "positions_angstrom": [[5.513, 0.102, 5.766], [9.921, 1.097, 10.393], [8.322, 7.72, 12.716], [6.072, 6.778, 10.578], [1.048, 9.253, 6.529], [4.401, 6.578, 8.654], [4.338, 3.326, 9.853], [0.268, 1.223, 5.724], [4.556, 1.389, 14.939], [9.171, 1.807, 7.711], [7.974, 6.078, 5.596], [3.963, 2.531, 13.981], [6.774, 4.021, 6.575], [9.333, 6.546, 8.338], [6.599, 2.014, 12.254], [2.059, 8.61, 8.843], [7.563, 10.139, 12.481], [5.366, 3.629, 8.656], [9.579, 6.687, 9.926], [2.837, 3.448, 9.216], [5.103, 7.648, 9.607], [8.251, 4.642, 6.375], [4.729, 4.408, 10.982], [6.218, 8.525, 14.173], [2.7, 3.431, 14.526], [6.03, 10.327, 8.78], [4.247, 4.987, 6.612], [6.62, 0.298, 10.169], [10.263, 1.562, 8.863], [2.425, 8.759, 10.406], [8.074, 7.434, 7.783], [4.642, 2.486, 6.357], [9.298, 1.867, 6.091], [9.106, 3.44, 5.653], [-0.002, 0.857, 13.071], [2.879, 0.58, 6.265], [6.434, 0.508, 11.765], [0.405, 6.469, 10.86], [4.71, 0.629, 8.239], [7.489, 8.835, 5.67], [3.249, 1.753, 12.756], [4.408, 0.924, 6.649], [1.307, 7.801, 11.14], [3.688, 0.786, 11.548], [7.22, 0.104, 7.726], [4.279, 1.145, 16.51], [5.75, 8.758, 8.543], [9.016, 5.047, 7.764], [2.831, 7.26, 6.709], [1.103, 2.951, 11.508], [2.491, 10.299, 10.994], [1.318, 0.357, 6.645], [1.547, 7.996, 7.435], [1.426, 3.706, 10.005], [10.272, 5.796, 12.188], [1.362, 5.309, 10.235], [7.268, 7.373, 6.35], [4.265, 6.544, 7.032], [4.944, 10.412, 12.061], [5.257, 3.793, 7.044], [1.049, 0.831, 8.182], [5.62, 5.607, 11.644], [5.643, 7.14, 6.39], [7.098, 10.354, 6.114], [4.286, 1.834, 10.466], [3.954, 8.264, 10.562], [0.276, 7.023, 7.718], [10.276, 1.848, 11.82], [2.922, 1.893, 16.949], [0.264, 3.118, 9.091], [8.124, 0.929, 5.452], [7.623, 8.907, 13.524], [1.725, 10.0, 18.684], [0.13, 1.942, 21.972], [0.131, 7.197, 21.97], [5.383, 3.095, 22.393], [0.534, 5.305, 16.545], [9.04, 3.221, 16.613], [8.884, 8.347, 22.395], [8.881, 9.782, 20.866], [0.03, 0.714, 18.201], [8.924, 9.891, 18.629], [1.875, 8.345, 22.396], [7.13, 7.198, 21.975], [7.13, 0.693, 20.385], [3.63, 0.693, 20.383], [1.88, 4.531, 20.873], [5.381, 8.346, 22.402], [8.881, 5.904, 22.343], [5.494, 4.986, 18.673], [5.319, 9.847, 18.857], [4.032, 9.999, 16.58], [3.729, 5.422, 14.327], [1.594, 6.928, 15.782], [6.942, 0.579, 18.21], [7.005, 9.81, 16.71], [7.134, 3.419, 20.578], [3.63, 5.944, 20.388], [0.134, 5.936, 20.39], [0.253, 3.12, 15.239], [0.132, 3.41, 20.581], [3.63, 7.195, 21.974], [5.378, 0.655, 22.34], [1.879, 9.78, 20.865], [4.59, 7.498, 17.772], [0.13, 8.66, 20.572], [1.883, 5.902, 22.344], [5.382, 4.535, 20.869], [1.695, 5.69, 14.075], [3.532, 9.113, 18.284], [4.674, 6.199, 12.793], [5.38, 9.783, 20.871], [8.884, 4.533, 20.872], [7.345, 5.791, 18.005], [2.012, 7.237, 17.854], [7.517, 4.46, 16.597], [1.818, 3.493, 16.587], [8.988, 4.827, 14.184], [1.878, 3.092, 22.401], [5.094, 3.72, 13.915], [3.631, 3.418, 20.584], [8.331, 2.091, 14.991], [7.159, 7.261, 16.599], [3.698, 5.765, 18.248], [0.373, 2.615, 17.711], [8.879, 0.652, 22.339], [3.631, 8.666, 20.586], [0.13, 0.686, 20.387], [3.344, 4.969, 16.438], [8.495, 1.841, 17.918], [7.129, 5.945, 20.391], [9.071, 7.228, 18.186], [8.784, 8.725, 16.77], [8.881, 3.094, 22.398], [5.379, 5.904, 22.343], [5.521, 1.655, 17.387], [7.131, 1.949, 21.968], [0.163, 6.078, 18.363], [7.13, 8.667, 20.584], [1.879, 0.65, 22.337], [3.629, 1.945, 21.969], [0.27, 4.183, 13.559], [9.068, 4.713, 18.658], [10.134, 0.145, 16.345], [0.024, 7.982, 15.941], [1.929, 4.692, 18.712], [7.031, 5.016, 12.264], [7.372, 3.235, 13.506], [5.564, 8.389, 15.969], [3.585, 7.244, 15.214], [9.497, 0.632, 14.636], [8.66, 9.452, 14.668], [9.309, 3.022, 12.403], [8.498, 5.999, 12.84]]}, "run_times": ["melt and quench of 2 cells with the learned potential PET-MAD, 64 runs (154 atoms): 1,962 to 5,348 s each on 4 vCPUs (AMD EPYC, Intel Xeon).", "r²SCAN relaxation, 128 runs (154 atoms): 89 to 797 s each on 16 vCPUs (AMD EPYC, Intel Xeon).", "HSE06 single point, 4 runs (154 atoms): 390 to 873 s each on 16 vCPUs (AMD EPYC, Intel Xeon)."]}